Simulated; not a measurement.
{"formula": "La7Ru2Ga2", "space_group": "Imm2", "property": "Mössbauer parameters", "of": {"nucleus": "99Ru"}, "method": {"name": "r²SCAN", "program": "dft", "known_error": "In our tests its isomer shifts missed 11 measured ones by 0.06 mm/s on average, of a range of 1.9."}, "notes": ["The parameters are for atoms at rest. Velocities are for the γ ray of 89.4 keV. The coupling is eQVzz, for the excited level's tabulated quadrupole moment Q of +231 mb (Stone, IAEA, INDC(NDS)-0833, 2021). A site's number counts its element's sites in the structure's order.", "The isomer shift is against Ru metal, from the density at the nucleus by a straight line that is fitted to the measured shifts of 11 sites. Four of those are complex ions, which we calculated in salts of our own choice. We haven't compared this nucleus's calculated couplings with measured ones."], "values": {"sites": {"Ru1": {"isomer_shift_mm_per_s": 0.31, "quadrupole_coupling_mm_per_s": 0.28, "Vzz_1e21_V_per_m2": 3.59, "asymmetry": 0.35, "Vzz_axis": "along a"}, "Ru2": {"isomer_shift_mm_per_s": 0.13, "quadrupole_coupling_mm_per_s": 0.93, "Vzz_1e21_V_per_m2": 12.1, "asymmetry": 0.34, "Vzz_axis": "along b (towards a neighbouring La)"}}, "mean_isomer_shift_mm_per_s": 0.22}, "structure": {"cell": {"a": 4.577, "b": 14.702, "c": 9.44}, "sites": [["La", "2a", 0, 0, 0], ["La", "4d", 0, 0.1031, 0.4039], ["La", "4d", 0, 0.3219, 0.647], ["La", "4d", 0, 0.3772, 0.2217], ["Ru", "2a", 0, 0, 0.6752], ["Ru", "2b", 0, 0.5, 0.6986], ["Ga", "4d", 0, 0.2342, 0.9475]], "relaxed_in": "r²SCAN", "starting_structure": "a calculated one from the Alexandria database"}, "ground_state": {"method": "r²SCAN", "program": "dft", "energy_above_hull_meV_per_atom": 65, "magnetic_order": "none"}, "notes_on_the_results": {"notes": ["By Löwdin's projections, Ru1's d orbitals hold 7.56 electrons, and dxy + dx²−y² − (dxz + dyz)/2 − dz² is 0.00, with z along the axis of Vzz; Ru2's d orbitals hold 7.51 electrons, and dxy + dx²−y² − (dxz + dyz)/2 − dz² is +0.02, with z along the axis of Vzz. These counts move charge from anions to cations, so they compare only between sites with like neighbours, and to about 0.03 electron. A positive imbalance makes Vzz more positive, but uneven p orbitals, which aren't counted, often outweigh it."]}, "run_times": {"this_property": ["r²SCAN single point with electric field gradients (11 atoms, 675 k-points): 38 s on 16 vCPUs (AMD EPYC).", "r²SCAN single point with electric field gradients (11 atoms, 288 k-points): 57 s on 4 vCPUs (AMD EPYC).", "r²SCAN single point (11 atoms, 288 k-points): 90 s on 4 vCPUs (AMD EPYC).", "Together these used 20 vCPU-minutes."]}}